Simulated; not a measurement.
{"material": "Co(0001) on BaO-ended BaSnO₃(001) (cubic perovskite structure)", "family": "metal films on oxides and halides", "design": {"metal": "Co(0001)", "substrate": "BaSnO3(001):BaO"}, "interface": "Co(0001) on BaO-ended BaSnO₃(001) (cubic perovskite structure)", "metal_structure": "hcp", "model": "A clean film on a clean face, at 0 K. It is strained to a common cell with at least six of its atoms to a layer, and never to a smaller one or a multiple of that, even where the two lattices match, so it usually meets the face at many different sites. The work of adhesion is the work to part them, or twice the metal's surface energy if that is less. The contact angle follows from it by the Young–Dupré equation.", "method": "r²SCAN+rVV10 with PAW at 450 eV, in the DFT code. The learned potential PET-MAD searched for the face's reconstruction and the film's placing, and DFT relaxed the lowest that it found, with the ceramic's lower half held and the film's outer layers rigid. There is no dipole correction. Each material's crystal and surface energy, and an insulator's band edges, were calculated once beforehand, and aren't among this design's timed runs.", "check_against_measurements": {"summary": "The work of adhesion was compared with published wetting, mostly read at second hand (Harding 1970, Ogino 1973, Li 1992, Gladkikh 2015, and others). Nearly all is of liquid drops, whose works were divided by 0.78, the median ratio of the liquids' measured tensions to the calculated surface energies. On 46 pairs, changes were 0.73 J/m² off, against 0.84 for predicting none, but changes of substrate alone were no better than predicting none, and Fe, Co and Ni on silica came out about 1 J/m² too low. So the least change is supported only for a change of metal. A single contact angle, fitted to all pairs, does better, at 0.60. Pairs that reacted in the laboratory were left out, though some are allowed here, such as Ti on MgO. The angle was not scored, and the height and the barrier are unchecked. Three pairs that were found later, on Y₂O₃ and BaTiO₃, were missed by 0.4 to 0.6 J/m², and leave those figures nearly as they are. Only 16 of the listed crystals were compared, so the rest are unchecked, as are films of Sb, Bi and compounds.", "properties": {"work of adhesion": {"bar": "missed, with an error in a change of 0.73 J/m² where at most 0.45 was allowed, and 73% of signs right where 80% were needed", "least_change_taken_as_resolved": "0.8 J/m²"}}, "failed": {"a work of adhesion's change between two substrates": "an error in a change of 0.68 J/m², against a bar of 0.45 and 0.60 for predicting no change"}}, "warnings": ["A barrier below about 1 eV may be no barrier at all, since r²SCAN's Fermi level stops near its own conduction edge, which lies up to 0.8 eV below HSE06's.", "The pair was screened for reactions by a potential with no spin, which can miss this metal's."], "caution": "Some of these results are doubtful; see the notes after them.", "work_of_adhesion_J_per_m2": 0.74, "work_to_part_J_per_m2": 0.74, "work_to_part_before_sides_relax_J_per_m2": 1.93, "work_to_part_by_PET_MAD_J_per_m2": 0.78, "given_back_as_sides_relax_J_per_m2": {"film": 0.39, "ceramic": 0.81}, "contact_angle_degrees": 135, "metal_surface_energy_J_per_m2": 2.55, "ceramic_surface_energy_mean_of_both_faces_J_per_m2": 1.4, "first_layer_above_highest_ceramic_atom_angstrom": 1.25, "first_layer_to_nearest_ceramic_atom": {"Co–Ba": {"least_angstrom": 3.08, "mean_angstrom": 3.37, "film_atoms": 15, "film_atoms_near_the_least": 8, "near_means_within_angstrom": 0.35}, "Co–O": {"least_angstrom": 1.94, "mean_angstrom": 2.92, "film_atoms": 15, "film_atoms_near_the_least": 5, "near_means_within_angstrom": 0.35}, "Co–Sn": {"least_angstrom": 4.14, "mean_angstrom": 5.15, "film_atoms": 15, "film_atoms_near_the_least": 2, "near_means_within_angstrom": 0.35}}, "in_the_top_angstrom_of_a_cell_of_the_bare_face": "1 O and 1 Ba", "area_angstrom2": 84.8, "film_principal_strains": [0.0568, 0.0169], "angle_as_laid_between_film_shortest_in_plane_bond_and_face_shortest_repeat_degrees": 12.5, "k_mesh": [3, 3, 1], "electron_barrier_with_HSE06_edges_eV": -0.77, "ceramic_HSE06_gap_on_its_mesh_eV": 2.64, "barrier_range_over_the_middle_atoms_eV": 0.62, "barrier_definition": "The bulk's HSE06 conduction edge, lined up on the electrostatic potential at the slab's middle atoms, less the slab's r²SCAN+rVV10 Fermi level. The range is the span of those atoms' line-ups. That span is between single sites of a thin, relaxed slab, and isn't the mean's error. In 173 test designs the innermost atoms alone moved the mean by at most about 0.25 eV.", "bulk_HSE06_and_r2SCAN_edges_seconds_on_16_CPUs": 5, "structure_relaxed_by_PET_MAD": {"cell_angstrom": [[4.118, 8.237, 0.0], [-8.237, 4.118, 0.0], [0.0, 0.0, 25.393]], "elements": ["Ba", "Ba", "Ba", "Ba", "Ba", "O", "O", "O", "O", "O", "Sn", "Sn", "Sn", "Sn", "Sn", "O", "O", "O", "O", "O", "O", "O", "O", "O", "O", "Ba", "Ba", "Ba", "Ba", "Ba", "O", "O", "O", "O", "O", "Sn", "Sn", "Sn", "Sn", "Sn", "O", "O", "O", "O", "O", "O", "O", "O", "O", "O", "Co", "Co", "Co", "Co", "Co", "Co", "Co", "Co", "Co", "Co", "Co", "Co", "Co", "Co", "Co", "Co", "Co", "Co", "Co", "Co", "Co", "Co", "Co", "Co", "Co", "Co", "Co", "Co", "Co", "Co", "Co", "Co", "Co", "Co", "Co", "Co", "Co", "Co", "Co", "Co", "Co", "Co", "Co", "Co", "Co", "Co", "Co", "Co", "Co", "Co", "Co", "Co", "Co", "Co", "Co", "Co", "Co", "Co", "Co", "Co"], "positions_angstrom": [[-4.032, 4.195, 11.538], [-4.184, 8.151, 11.516], [-0.018, -0.007, 11.562], [-0.004, 4.112, 11.546], [0.043, 8.215, 11.567], [-2.16, 2.12, 11.806], [-2.077, 6.28, 11.776], [-2.073, 10.328, 12.549], [-6.174, 6.097, 11.765], [2.173, 6.123, 11.788], [-2.07, 2.067, 9.638], [-2.046, 6.2, 9.621], [-2.054, 10.297, 9.5], [-6.19, 6.158, 9.609], [2.075, 6.168, 9.628], [-4.154, 2.067, 9.708], [-4.12, 6.174, 9.61], [-4.075, 10.284, 9.694], [-0.009, 2.039, 9.672], [0.015, 6.192, 9.674], [-2.042, 4.136, 9.644], [-2.048, 8.281, 9.702], [-6.17, 4.079, 9.708], [2.048, 4.103, 9.638], [2.065, 8.234, 9.669], [-4.118, 4.118, 7.528], [-4.118, 8.237, 7.528], [0.0, 0.0, 7.528], [0.0, 4.118, 7.528], [0.0, 8.237, 7.528], [-2.059, 2.059, 7.528], [-2.059, 6.178, 7.528], [-2.059, 10.296, 7.528], [-6.178, 6.178, 7.528], [2.059, 6.178, 7.528], [-2.059, 2.059, 5.517], [-2.059, 6.177, 5.517], [-2.059, 10.295, 5.517], [-6.177, 6.177, 5.517], [2.059, 6.177, 5.517], [0.0, 10.296, 5.5], [-4.118, 6.177, 5.5], [-4.118, 10.296, 5.5], [0.0, 2.059, 5.5], [0.0, 6.177, 5.5], [-2.059, 4.118, 5.5], [-2.059, 8.236, 5.5], [-6.177, 4.118, 5.5], [-6.177, 8.236, 5.5], [2.06, 8.236, 5.5], [2.026, 8.283, 14.239], [1.398, 10.576, 13.905], [-1.343, 11.227, 14.04], [-3.816, 11.888, 14.368], [2.699, 12.673, 14.261], [0.206, 13.374, 14.29], [-2.122, 14.121, 13.74], [3.71, 10.182, 14.211], [4.4, 14.519, 14.23], [2.019, 14.941, 13.835], [-0.529, 15.826, 14.284], [5.276, 12.184, 14.265], [3.588, 17.091, 14.323], [1.215, 17.723, 14.025], [-1.542, 18.322, 13.805], [3.36, 8.798, 16.071], [2.531, 11.206, 16.004], [0.135, 11.692, 15.898], [-2.208, 12.432, 15.928], [4.161, 13.138, 16.06], [1.709, 13.798, 16.006], [-0.799, 14.345, 16.039], [-3.159, 14.743, 15.988], [5.889, 15.05, 15.986], [3.346, 15.576, 16.004], [1.024, 16.206, 15.923], [-1.604, 16.821, 16.033], [0.929, 9.369, 16.003], [-1.633, 9.966, 16.036], [0.044, 18.496, 15.948], [1.989, 8.314, 17.89], [1.165, 10.785, 17.89], [-1.306, 11.334, 17.89], [-3.777, 11.883, 17.89], [2.812, 12.707, 17.89], [0.342, 13.256, 17.89], [-2.129, 13.805, 17.89], [3.636, 10.236, 17.89], [4.46, 14.629, 17.89], [1.989, 15.178, 17.89], [-0.482, 15.727, 17.89], [5.284, 12.158, 17.89], [3.636, 17.1, 17.89], [1.165, 17.649, 17.89], [-1.306, 18.198, 17.89], [3.362, 8.772, 19.893], [2.538, 11.243, 19.893], [0.067, 11.792, 19.893], [-2.404, 12.341, 19.893], [4.185, 13.164, 19.893], [1.714, 13.714, 19.893], [-0.757, 14.263, 19.893], [-3.228, 14.812, 19.893], [5.833, 15.086, 19.893], [3.362, 15.635, 19.893], [0.891, 16.184, 19.893], [-1.58, 16.734, 19.893], [0.891, 9.321, 19.893], [-1.58, 9.87, 19.893], [0.067, 18.656, 19.893]]}, "structure_relaxed_by_DFT": {"cell_angstrom": [[4.118, 8.237, 0.0], [-8.237, 4.118, 0.0], [0.0, 0.0, 25.393]], "elements": ["Ba", "Ba", "Ba", "Ba", "Ba", "O", "O", "O", "O", "O", "Sn", "Sn", "Sn", "Sn", "Sn", "O", "O", "O", "O", "O", "O", "O", "O", "O", "O", "Ba", "Ba", "Ba", "Ba", "Ba", "O", "O", "O", "O", "O", "Sn", "Sn", "Sn", "Sn", "Sn", "O", "O", "O", "O", "O", "O", "O", "O", "O", "O", "Co", "Co", "Co", "Co", "Co", "Co", "Co", "Co", "Co", "Co", "Co", "Co", "Co", "Co", "Co", "Co", "Co", "Co", "Co", "Co", "Co", "Co", "Co", "Co", "Co", "Co", "Co", "Co", "Co", "Co", "Co", "Co", "Co", "Co", "Co", "Co", "Co", "Co", "Co", "Co", "Co", "Co", "Co", "Co", "Co", "Co", "Co", "Co", "Co", "Co", "Co", "Co", "Co", "Co", "Co", "Co", "Co", "Co", "Co", "Co"], "positions_angstrom": [[-4.009, 4.114, 11.6], [-4.264, 8.212, 11.59], [-0.148, 0.064, 11.588], [0.015, 4.099, 11.586], [0.14, 8.195, 11.578], [-2.034, 2.036, 11.614], [-2.066, 6.26, 11.84], [-1.55, 9.821, 13.213], [-6.188, 6.119, 11.797], [2.054, 6.18, 11.615], [-2.049, 2.065, 9.592], [-2.059, 6.198, 9.631], [-2.059, 10.287, 9.492], [-6.18, 6.146, 9.647], [2.051, 6.167, 9.597], [-4.168, 2.058, 9.707], [-4.113, 6.167, 9.668], [-4.064, 10.287, 9.723], [0.022, 2.037, 9.6], [-0.028, 6.186, 9.621], [-2.06, 4.148, 9.647], [-2.072, 8.273, 9.774], [-6.168, 4.06, 9.789], [2.06, 4.086, 9.621], [2.065, 8.233, 9.534], [-4.118, 4.118, 7.528], [-4.118, 8.237, 7.528], [0.0, 0.0, 7.528], [0.0, 4.118, 7.528], [0.0, 8.237, 7.528], [-2.059, 2.059, 7.528], [-2.059, 6.178, 7.528], [-2.059, 10.296, 7.528], [-6.178, 6.178, 7.528], [2.059, 6.178, 7.528], [-2.059, 2.059, 5.517], [-2.059, 6.177, 5.517], [-2.059, 10.295, 5.517], [-6.177, 6.177, 5.517], [2.059, 6.177, 5.517], [0.0, 10.296, 5.5], [-4.118, 6.177, 5.5], [-4.118, 10.296, 5.5], [0.0, 2.059, 5.5], [0.0, 6.177, 5.5], [-2.059, 4.118, 5.5], [-2.059, 8.236, 5.5], [-6.177, 4.118, 5.5], [-6.177, 8.236, 5.5], [2.06, 8.236, 5.5], [2.034, 8.322, 14.611], [1.279, 10.795, 14.566], [-1.277, 11.329, 14.462], [-3.718, 12.006, 14.593], [2.895, 12.685, 14.621], [0.334, 13.239, 14.608], [-2.066, 13.992, 13.902], [3.706, 10.256, 14.564], [4.504, 14.637, 14.575], [1.991, 14.736, 13.763], [-0.417, 15.716, 14.577], [5.355, 12.183, 14.603], [3.681, 17.083, 14.555], [1.11, 17.705, 14.455], [-1.28, 18.232, 14.463], [3.467, 8.819, 16.464], [2.655, 11.25, 16.478], [0.193, 11.793, 16.434], [-2.241, 12.424, 16.356], [4.33, 13.17, 16.473], [1.833, 13.801, 16.392], [-0.677, 14.295, 16.43], [-3.065, 14.791, 16.374], [5.967, 15.093, 16.43], [3.46, 15.643, 16.397], [1.081, 16.181, 16.32], [-1.409, 16.803, 16.434], [0.975, 9.347, 16.435], [-1.47, 9.924, 16.457], [0.206, 18.705, 16.41], [2.001, 8.305, 18.412], [1.178, 10.776, 18.412], [-1.293, 11.325, 18.412], [-3.764, 11.874, 18.412], [2.825, 12.698, 18.412], [0.354, 13.247, 18.412], [-2.117, 13.796, 18.412], [3.649, 10.226, 18.412], [4.472, 14.619, 18.412], [2.001, 15.168, 18.412], [-0.47, 15.718, 18.412], [5.296, 12.148, 18.412], [3.649, 17.09, 18.412], [1.178, 17.639, 18.412], [-1.293, 18.188, 18.412], [3.374, 8.762, 20.416], [2.55, 11.233, 20.416], [0.08, 11.782, 20.416], [-2.391, 12.331, 20.416], [4.198, 13.155, 20.416], [1.727, 13.704, 20.416], [-0.744, 14.253, 20.416], [-3.215, 14.802, 20.416], [5.845, 15.077, 20.416], [3.374, 15.626, 20.416], [0.903, 16.175, 20.416], [-1.568, 16.724, 20.416], [0.903, 9.311, 20.416], [-1.568, 9.86, 20.416], [0.08, 18.646, 20.416]]}, "notes_on_the_results": {"known_limit": "The work to part is the strained film's, while the metal's surface energy is the unstrained one. The contact angle, the cap on the work of adhesion and any interface energy therefore mix the two, and may be biased where the strain changes the film's area by over 5%, as it does in this cell. The size of that bias wasn't calculated. The size of a negative barrier is unsure. Such a value says only that this method finds no barrier, with r²SCAN+rVV10's Fermi level above even HSE06's bulk conduction edge. On this face the value doesn't converge with the slab's thickness, as the ceramic's edge slopes right through the slab, perhaps because the film charges its tin-ended far face. ", "warnings": ["This interface has reacted: the film has pulled 1 O out of place, breaking each one's shortest bond to the ceramic. So these works are not those of an intact interface.", "The ceramic's top, from which the height is taken, is at its highest O, and 1.56 Å above the bare face's. Of the atoms in its outer 1 Å, 3 of 5 O have risen by 0.14 to 1.56 Å. The rest have kept their heights within 0.1 Å."]}, "run_times": ["search of a film's placings with PET-MAD (110 atoms): 158 s on 16 vCPUs (AMD EPYC).", "r²SCAN+rVV10 relaxation of a slab (110 atoms): 2,563 s on 60 vCPUs (Intel Xeon).", "r²SCAN+rVV10 relaxation of a slab, 4 runs (50 to 60 atoms): 72 to 2,614 s each on 16 vCPUs (AMD EPYC, Intel Xeon).", "r²SCAN+rVV10 levels of a slab (110 atoms): 151 s on 60 vCPUs (AMD EPYC)."]}